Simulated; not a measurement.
{"formula": "SrNiO3", "space_group": "P6_3mc", "property": "phonon spectrum", "method": {"name": "harmonic phonons by finite displacements in r²SCAN+U", "program": "Our DFT code for the forces and phonopy 4.13 for the interpolation, with our own scripts for the force constants and sums", "known_error": "In our tests of r²SCAN, 11 of 136 crystals with a measured structure had an imaginary mode, and in 7 crystals whose lowest mode was at 20i to 73i cm⁻¹, VASP's lay within 9 cm⁻¹ of it."}, "notes": ["The force constants are from frozen waves at 6 distinct wavevectors, on a superlattice that is at least 10 Å across.", "The LO–TO splitting is from Born charges and ε∞ found by perturbation theory in our DFT code with r²SCAN+U.", "The optical frequencies at Γ are without the shift of the longitudinal modes.", "The zone's boundary is listed only where a wave doubles the cell.", "The dispersion's lines are in the reciprocal axes of the conventional cell, and run from Γ up to the wave that doubles the primitive cell. A point with * is interpolated, which is least sure for the lowest branches, and can make a real mode imaginary. At ζ = 0 the longitudinal modes have their shift for that direction. A mode with * that lies below the lowest calculated one may be the interpolation's own error.", "A negative frequency is an imaginary one.", "The remaining notes are on the crystal's structure and ground state.", "In a compound of low-spin Fe, Co or Ni without moments, the gap in r²SCAN+U can be too wide as well as too narrow."], "caution": "Some of these results are doubtful; see the notes after them.", "values": {"has_imaginary_modes": true, "most_imaginary_frequency_cm-1": -38, "most_imaginary_at": "M", "highest_frequency_cm-1": 692, "optical_frequencies_at_gamma_cm-1": [72, 105, 123, 142, 142, 151, 151, 302, 302, 318, 348, 348, 433, 433, 453, 453, 472, 472, 498, 505, 549, 558, 558, 635, 635, 666, 678], "highest_longitudinal_frequency_at_gamma_cm-1": 686, "frequencies_at_zone_boundary_cm-1": {"M": [-38, 73, 87, 97, 102, 120, 161, 172, 176, 186, 306, 316, 340, 346, 380, 423, 444, 450, 457, 472, 482, 490, 490, 541, 554, 584, 635, 642, 654, 692], "L": [76, 76, 108, 108, 139, 139, 165, 165, 188, 188, 272, 272, 318, 318, 415, 415, 445, 445, 482, 482, 494, 494, 584, 584, 603, 603, 604, 604, 629, 629], "A": [91, 91, 91, 91, 92, 92, 165, 165, 165, 165, 244, 244, 331, 331, 424, 424, 424, 424, 485, 485, 485, 485, 586, 586, 586, 586, 614, 614, 671, 671]}, "dispersion_cm-1": {"(ζ, 0, 0)": {"ζ = 0": [0, 0, 0, 72, 105, 123, 142, 142, 151, 231, 302, 302, 318, 348, 348, 433, 434, 453, 453, 472, 472, 498, 505, 549, 558, 558, 635, 666, 678, 686], "ζ = 1/4*": [-19, 60, 66, 98, 106, 121, 133, 148, 163, 219, 304, 309, 327, 349, 363, 429, 440, 451, 454, 472, 478, 494, 497, 545, 556, 569, 635, 658, 663, 690], "ζ = 1/2": [-38, 73, 87, 97, 102, 120, 161, 172, 176, 186, 306, 316, 340, 346, 380, 423, 444, 450, 457, 472, 482, 490, 490, 541, 554, 584, 635, 642, 654, 692]}, "(ζ, ζ, 0)": {"ζ = 0": [0, 0, 0, 72, 105, 123, 142, 142, 151, 231, 302, 302, 318, 348, 348, 433, 434, 453, 453, 472, 472, 498, 505, 549, 558, 558, 635, 666, 678, 686], "ζ = 1/3*": [-42, 79, 79, 91, 130, 130, 163, 163, 176, 182, 312, 312, 343, 363, 363, 436, 436, 452, 452, 480, 480, 487, 487, 540, 565, 565, 640, 652, 668, 668], "ζ = 1/2": [-38, 73, 87, 97, 102, 120, 161, 172, 176, 186, 306, 316, 340, 346, 380, 423, 444, 450, 457, 472, 482, 490, 490, 541, 554, 584, 635, 642, 654, 692]}, "(0, 0, ζ)": {"ζ = 0": [0, 0, 0, 105, 118, 123, 142, 142, 151, 151, 302, 302, 318, 348, 348, 433, 433, 453, 453, 472, 472, 505, 549, 558, 558, 635, 635, 641, 669, 678], "ζ = 1/4": [25, 25, 78, 101, 134, 134, 150, 150, 169, 193, 232, 232, 298, 394, 394, 432, 432, 443, 466, 466, 482, 482, 562, 562, 583, 621, 621, 634, 670, 675], "ζ = 1/2": [91, 91, 91, 91, 92, 92, 165, 165, 165, 165, 244, 244, 331, 331, 424, 424, 424, 424, 485, 485, 485, 485, 586, 586, 586, 586, 614, 614, 671, 671]}}, "density_of_states": {"bin_width_cm-1": 40, "percent_of_modes": [1, 5, 8, 9, 8, 3, 3, 4, 3, 3, 8, 11, 7, 3, 9, 7, 6, 1], "percent_imaginary": 0.3}, "mean_frequency_cm-1": null, "zero_point_energy_meV_per_atom": null, "vibrational_entropy_J_per_K_mol_atoms": null, "isochoric_heat_capacity_J_per_K_mol_atoms": null}, "structure": {"cell": {"a": 5.386, "c": 4.765}, "sites": [["Sr", "2b", "1/3", "2/3", 0], ["Ni", "2a", 0, 0, 0.1888], ["O", "6c", 0.1532, 0.8468, 0.4371]], "relaxed_in": "r²SCAN+U (U = 2.4 eV on Ni)", "starting_structure": "a calculated one from the Alexandria database"}, "ground_state": {"method": "r²SCAN+U", "program": "our DFT code", "energy_above_hull_meV_per_atom": 16, "magnetic_order": "none"}, "notes_on_the_results": {"notes": ["There are imaginary modes at 1 of the 6 wavevectors that were calculated. The lowest calculated mode is 38i cm⁻¹ at M. It has 52% of its kinetic energy on Ni and 47% on O, and moves the atoms mostly along c. So the crystal would distort at 0 K, unless zero-point motion prevents it. Heat can make such a structure stable, which harmonic phonons can't show.", "The sums over the modes don't count as values, since they need every mode to be real. With every imaginary mode, which is 0.3% of all, taken as a real one of the same size, the sums over the zone give a mean frequency of 365 cm⁻¹, a zero-point energy of 67.9 meV per atom, and at 298 K an entropy of 19.7 and a heat capacity of 18.8 J/(K·mol of atoms).", "The remaining notes are on the crystal's structure and ground state.", "The crystal lies 16 meV per atom above another structure of this formula, one from our own calculations in space group Pnma."]}, "run_times": {"this_property": ["Our DFT code, r²SCAN+U single point (10 atoms, 288 k-points): 17 s on 4 vCPUs (AMD EPYC).", "Our DFT code, r²SCAN+U single point, 43 runs: from 10 s (10 atoms, 288 k-points) to 78 s (40 atoms, 72 k-points) on 16 vCPUs (AMD EPYC), summing to 22 min.", "Our DFT code, r²SCAN+U DFPT permittivity and Born charges with their ground state (10 atoms, 150 k-points, 6×6×6 k-mesh for the field's response in a reduced basis, 10×10×10 k-mesh for the sum of the electric susceptibility): 3.2 min on 4 vCPUs (AMD EPYC).", "phonopy, phonon spectrum and thermal properties from given force constants (10 atoms): 3 s on 4 vCPUs (AMD EPYC).", "phonopy, phonon density of states from given force constants (10 atoms): 2 s on 4 vCPUs (AMD EPYC).", "phonopy, phonon dispersion from given force constants (10 atoms): 2 s on 4 vCPUs (AMD EPYC).", "Together these used 6.0 vCPU-hours."]}}